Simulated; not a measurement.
{"material": "amorphous SiO₂/largely crystalline HfO₂ with an oxide layer of 75% Pa and 25% In", "family": "dipole layers between amorphous silica and largely crystalline hafnia", "design": {"dopant": "In", "codopant": "Pa", "share": 75}, "added_cations_1e14_per_cm2": {"In": 1.81, "Pa": 5.44}, "method": "Learned potentials made this structure. NEP89 quenched the two films, and PET-MAD relaxed them, and then, with every mass set to 25 u, melted the middle of the stack at 5000 K, held it at 3200 K for 4.5 ps, cooled it to 1400 K in 9 ps and then to 100 K, and relaxed it. r²SCAN at 500 eV (PAW, Γ point, dipole correction) then relaxed it for up to 12 steps, towards 0.12 eV/Å. Atoms tagged 0 stayed where the potentials put them, and those tagged 2 moved as one body. The undoped stacks' and crystalline oxides' values were calculated beforehand in the DFT code, with the same PAW files. A threshold shift is the vacuum step of a blank, which is the same stack with a layer of HfO₂, less this stack's.", "check_against_measurements": "This method missed its check: for six elements, differences between mean shifts were 0.32 V off, where 0.25 was allowed and predicting no change gives 0.44. That supports a large change's direction, and not its size. The other quantities are unchecked. No measured shift was compared for In. No measured shift was compared for Pa.", "limits": "There is no silicon channel, gate metal or fixed charge, and the layer was put at the interface by hand. The potentials have no explicit long-range electrostatics. PET-MAD's energies favour large dipoles more than r²SCAN's do, so it probably exaggerates differences between layers. The slab's free faces can set its gap. The melt's height is fixed by an assumed volume for each oxide, which the added thickness mostly repeats.", "note": "This is one small glass. Its step scatters from glass to glass by 0.6 to 1.2 V, depending on the layer, so only the mean of many is a prediction. A state's shares are as the DFT code divides it among the atoms, and another division would give other shares.", "zero_of_the_shifts": "The blank only adds HfO₂ to HfO₂, which should shift nothing, yet its vacuum step lies 0.26 ± 0.05 V from that of the stack with no layer, for an unknown cause. So the zero of these shifts is unsure by about that much, and those from the blank were mostly more negative than the measured ones. This layer's mean shift is negative from the blank and positive from the stack with no layer, so the calculation doesn't show which way it moves a threshold.", "threshold_shift_of_all_cells_V": {"mean": -0.176, "standard_error": 0.06, "cells": 127, "mean_from_the_stack_with_no_layer": 0.085}, "r2SCAN": {"vacuum_step_hafnia_less_silica_eV": -2.196, "slab_gap_eV": 1.829, "highest_filled_state_shares": {"O": 0.94, "Si": 0.05, "Hf": 0.0, "Pa": 0.01, "In": 0.0}, "lowest_empty_state_shares": {"O": 0.14, "Si": 0.0, "Hf": 0.01, "Pa": 0.85, "In": 0.0}, "threshold_shift_V": 0.405, "largest_force_left_eV_per_angstrom": 0.076, "dopants": {"In": {"effective_coordination_number": 5.15, "oxygen_bond_angstrom": 2.148, "share_of_its_oxygens_on_Si": 0.36, "share_of_its_oxygens_on_Hf": 0.82}, "Pa": {"effective_coordination_number": 5.5, "oxygen_bond_angstrom": 2.194, "share_of_its_oxygens_on_Si": 0.17, "share_of_its_oxygens_on_Hf": 0.83}}, "Si_O_Si_bridges": 43, "oxygens_on_one_Si": 11, "O_O_bonds": 0}, "structure_from_the_learned_potentials": {"cell_angstrom": [10.5, 10.5, 30.0], "elements": "O O Si O Si O Si O O O O Si O Si O O Si O O O O O O Si O O O O Si O O O Si Si Si O O Si O O Si O Si O O Si Si O O Si O Si Si O Si Si O O O O O O O O O O O Si O O Si Si Hf O O Hf O Hf Hf O O O O O O Hf O Hf O O O O O Hf Hf O Hf Hf O O Hf Hf O O Hf Hf Hf O O Hf O Hf O O O O O O Hf Hf O O O Hf O Hf O O O O O O O O O O O O Hf O O O Hf Hf O O O Pa Pa O O O Pa O In Pa O O O O O O Pa O O O O O In Pa", "tags": "11100011000100101010111111001111011110100100110001010000101110011011010122222211221222221121222212211121121121211122221212121121112111112112112111111111111111111111111111", "positions_angstrom": [[5.176, 2.06, 9.24], [3.037, 5.973, 10.133], [1.243, 5.989, 13.86], [10.055, 2.446, 9.198], [4.059, 4.326, 6.248], [10.076, 6.903, 8.04], [2.211, 7.023, 11.014], [7.273, 2.024, 13.122], [9.13, 8.247, 6.162], [6.52, 6.773, 8.003], [8.006, 0.011, 6.094], [4.481, 9.013, 10.815], [5.602, 4.932, 6.182], [1.937, 6.441, 5.94], [1.092, 7.551, 9.984], [5.473, 0.71, 6.831], [7.464, 3.362, 12.223], [7.048, 4.171, 8.235], [4.25, 7.803, 16.154], [9.766, 10.467, 7.946], [8.864, 0.21, 10.36], [5.518, 7.997, 10.072], [2.895, 3.529, 15.851], [3.663, 1.284, 9.704], [4.907, 4.429, 9.888], [1.936, 1.19, 10.095], [3.003, 5.303, 5.402], [2.064, 6.485, 7.566], [8.744, 9.22, 11.04], [1.497, 6.441, 12.327], [2.048, 3.712, 9.619], [4.9, 2.447, 14.242], [3.913, 1.186, 6.675], [5.522, 5.562, 13.349], [6.097, 3.385, 9.433], [5.187, 9.604, 12.146], [0.881, 4.354, 13.721], [9.46, 9.825, 6.456], [7.158, 3.14, 10.651], [7.665, 1.368, 8.288], [1.809, 9.397, 6.198], [8.142, 8.097, 9.999], [6.841, 5.403, 7.18], [6.835, 9.361, 8.207], [10.085, 8.888, 11.863], [1.04, 2.504, 10.059], [6.793, 7.977, 9.062], [0.389, 10.054, 5.672], [3.007, 0.001, 5.965], [6.228, 8.831, 13.073], [3.948, 2.685, 5.956], [3.386, 4.633, 9.326], [1.074, 7.456, 8.401], [0.328, 6.162, 5.635], [9.141, 1.09, 8.962], [9.542, 6.713, 6.513], [2.512, 6.205, 14.802], [3.537, 4.511, 7.729], [4.121, 10.232, 9.889], [5.843, 7.226, 13.276], [0.792, 2.819, 11.692], [3.166, 1.264, 8.12], [1.465, 8.93, 7.761], [2.854, 10.489, 19.629], [3.214, 8.209, 11.394], [2.218, 7.992, 5.436], [7.711, 9.085, 12.399], [10.386, 3.267, 12.972], [8.254, 5.712, 6.4], [7.842, 0.667, 16.364], [6.946, 0.243, 7.337], [0.692, 1.076, 14.839], [9.842, 8.884, 24.16], [2.838, 2.387, 22.592], [8.087, 4.791, 24.587], [8.091, 0.977, 23.072], [9.836, 2.389, 22.589], [4.589, 0.977, 23.075], [2.605, 6.585, 16.774], [4.912, 9.045, 20.079], [2.839, 7.635, 22.575], [1.09, 10.029, 24.592], [6.228, 6.286, 19.119], [8.093, 10.033, 24.593], [9.84, 5.107, 22.772], [6.341, 8.886, 24.164], [6.339, 10.362, 22.783], [1.092, 6.222, 23.055], [0.745, 1.456, 16.451], [8.211, 3.464, 20.046], [4.587, 10.032, 24.598], [3.586, 2.122, 18.292], [9.845, 7.635, 22.572], [2.841, 3.64, 24.173], [6.34, 3.643, 24.168], [8.088, 2.347, 24.544], [4.303, 5.378, 19.309], [9.838, 3.641, 24.171], [9.842, 10.361, 22.776], [10.138, 2.076, 14.057], [6.358, 2.354, 20.405], [7.913, 9.953, 18.244], [4.592, 2.345, 24.548], [0.585, 9.026, 19.39], [6.342, 7.752, 20.497], [1.09, 0.976, 23.071], [6.59, 1.158, 14.795], [6.685, 4.719, 12.652], [1.09, 7.586, 24.531], [9.874, 7.627, 20.311], [1.09, 4.785, 24.588], [9.682, 6.919, 16.542], [9.686, 6.422, 18.723], [9.298, 8.838, 17.317], [6.34, 5.108, 22.767], [8.093, 7.593, 24.526], [6.335, 2.388, 22.588], [2.842, 5.105, 22.774], [2.878, 1.984, 20.324], [8.091, 6.226, 23.053], [1.157, 6.853, 20.9], [4.592, 4.789, 24.589], [8.152, 6.355, 20.861], [2.84, 8.884, 24.163], [4.481, 3.689, 20.296], [7.933, 2.376, 17.543], [1.086, 2.342, 24.545], [3.218, 7.401, 18.698], [4.612, 5.471, 17.236], [1.07, 7.93, 16.844], [6.342, 7.638, 22.574], [9.019, 3.842, 12.42], [7.936, 1.128, 21.023], [5.088, 1.1, 16.294], [6.265, 9.612, 14.487], [1.126, 2.96, 19.425], [4.594, 7.592, 24.526], [6.566, 1.074, 18.747], [8.027, 5.201, 18.976], [2.84, 10.36, 22.779], [6.446, 3.654, 18.322], [4.701, 1.214, 20.956], [4.591, 6.224, 23.054], [0.63, 9.844, 17.439], [9.389, 0.922, 18.497], [0.137, 10.045, 14.99], [2.607, 10.055, 17.064], [2.765, 8.432, 20.395], [4.878, 3.461, 16.393], [6.961, 2.977, 15.861], [7.832, 6.036, 17.011], [2.477, 5.026, 18.33], [1.134, 3.553, 17.428], [10.446, 6.805, 14.444], [9.577, 8.631, 13.811], [4.361, 0.055, 17.96], [4.487, 6.582, 20.959], [2.082, 1.339, 14.041], [8.041, 8.81, 19.936], [8.211, 7.752, 15.188], [3.817, 2.048, 11.372], [0.665, 5.41, 16.53], [3.224, 2.915, 13.09], [5.655, 5.371, 14.961], [1.122, 1.11, 21.046], [4.116, 4.914, 12.858], [6.26, 8.984, 17.579], [9.346, 3.768, 17.687], [9.808, 1.973, 20.392], [6.177, 7.265, 16.117]]}, "structure_after_r2SCAN": {"cell_angstrom": [10.5, 10.5, 30.0], "elements": "O O Si O Si O Si O O O O Si O Si O O Si O O O O O O Si O O O O Si O O O Si Si Si O O Si O O Si O Si O O Si Si O O Si O Si Si O Si Si O O O O O O O O O O O Si O O Si Si Hf O O Hf O Hf Hf O O O O O O Hf O Hf O O O O O Hf Hf O Hf Hf O O Hf Hf O O Hf Hf Hf O O Hf O Hf O O O O O O Hf Hf O O O Hf O Hf O O O O O O O O O O O O Hf O O O Hf Hf O O O Pa Pa O O O Pa O In Pa O O O O O O Pa O O O O O In Pa", "tags": "11100011000100101010111111001111011110100100110001010000101110011011010122222211221222221121222212211121121121211122221212121121112111112112112111111111111111111111111111", "positions_angstrom": [[5.188, 2.055, 9.245], [3.083, 6.014, 10.074], [1.27, 6.028, 13.771], [10.055, 2.446, 9.198], [4.059, 4.326, 6.248], [10.076, 6.903, 8.04], [2.242, 7.033, 10.966], [7.334, 2.12, 13.053], [9.13, 8.247, 6.162], [6.52, 6.773, 8.003], [8.006, 0.011, 6.094], [4.485, 9.018, 10.816], [5.602, 4.932, 6.182], [1.937, 6.441, 5.94], [1.106, 7.574, 9.977], [5.473, 0.71, 6.831], [7.529, 3.455, 12.153], [7.048, 4.171, 8.235], [4.352, 7.939, 16.005], [9.766, 10.467, 7.946], [8.862, 0.232, 10.354], [5.531, 8.004, 10.093], [3.012, 3.684, 15.656], [3.664, 1.284, 9.691], [4.92, 4.424, 9.888], [1.938, 1.198, 10.086], [3.003, 5.303, 5.402], [2.064, 6.485, 7.566], [8.77, 9.229, 10.984], [1.498, 6.377, 12.223], [2.069, 3.733, 9.63], [4.966, 2.598, 14.147], [3.913, 1.186, 6.675], [5.588, 5.631, 13.284], [6.105, 3.383, 9.409], [5.188, 9.629, 12.143], [0.936, 4.38, 13.708], [9.46, 9.825, 6.456], [7.192, 3.165, 10.611], [7.665, 1.368, 8.288], [1.809, 9.397, 6.198], [8.154, 8.089, 9.981], [6.841, 5.403, 7.18], [6.835, 9.361, 8.207], [10.129, 8.909, 11.783], [1.052, 2.514, 10.031], [6.793, 7.977, 9.062], [0.389, 10.054, 5.672], [3.007, 0.001, 5.965], [6.284, 8.902, 13.031], [3.948, 2.685, 5.956], [3.406, 4.645, 9.312], [1.074, 7.456, 8.401], [0.328, 6.162, 5.635], [9.141, 1.09, 8.962], [9.542, 6.713, 6.513], [2.564, 6.34, 14.65], [3.537, 4.511, 7.729], [4.117, 10.234, 9.894], [5.929, 7.295, 13.292], [0.834, 2.855, 11.663], [3.166, 1.264, 8.12], [1.465, 8.93, 7.761], [2.992, 10.704, 19.537], [3.23, 8.206, 11.418], [2.218, 7.992, 5.436], [7.745, 9.145, 12.342], [10.432, 3.319, 12.922], [8.254, 5.712, 6.4], [7.984, 0.815, 16.204], [6.946, 0.243, 7.337], [0.793, 1.143, 14.729], [9.958, 9.17, 23.986], [2.955, 2.673, 22.417], [8.204, 5.077, 24.412], [8.207, 1.263, 22.897], [9.953, 2.675, 22.414], [4.706, 1.263, 22.9], [2.73, 6.732, 16.599], [5.024, 9.234, 19.778], [2.955, 7.921, 22.4], [1.206, 10.315, 24.418], [6.34, 6.469, 19.005], [8.21, 10.319, 24.418], [9.957, 5.394, 22.598], [6.457, 9.172, 23.99], [6.455, 10.648, 22.608], [1.208, 6.508, 22.88], [0.903, 1.532, 16.334], [8.365, 3.692, 19.888], [4.703, 10.318, 24.423], [3.772, 2.275, 18.139], [9.962, 7.921, 22.398], [2.957, 3.926, 23.998], [6.456, 3.93, 23.993], [8.204, 2.633, 24.369], [4.394, 5.635, 19.161], [9.955, 3.927, 23.996], [9.958, 10.648, 22.602], [10.186, 2.11, 13.994], [6.478, 2.554, 20.221], [8.066, 10.122, 18.04], [4.708, 2.631, 24.374], [0.776, 9.188, 19.253], [6.467, 7.989, 20.318], [1.207, 1.262, 22.896], [6.645, 1.246, 14.699], [6.761, 4.83, 12.553], [1.206, 7.872, 24.356], [9.978, 7.837, 20.144], [1.207, 5.071, 24.414], [9.78, 7.05, 16.42], [9.81, 6.58, 18.596], [9.458, 8.97, 17.217], [6.456, 5.394, 22.592], [8.209, 7.879, 24.351], [6.452, 2.674, 22.413], [2.958, 5.391, 22.6], [3.005, 2.229, 20.153], [8.207, 6.512, 22.878], [1.262, 7.079, 20.758], [4.708, 5.075, 24.414], [8.259, 6.602, 20.7], [2.956, 9.17, 23.988], [4.5, 3.93, 20.13], [8.054, 2.542, 17.386], [1.202, 2.628, 24.37], [3.259, 7.473, 18.608], [4.814, 5.682, 17.115], [1.189, 8.04, 16.674], [6.458, 7.924, 22.399], [9.079, 3.931, 12.381], [8.043, 1.382, 20.844], [5.184, 1.234, 16.191], [6.336, 9.689, 14.442], [1.255, 3.173, 19.221], [4.71, 7.878, 24.351], [6.681, 1.22, 18.576], [8.13, 5.404, 18.85], [2.956, 10.646, 22.604], [6.563, 3.79, 18.223], [4.841, 1.454, 20.777], [4.707, 6.51, 22.879], [0.802, 9.97, 17.236], [9.493, 1.11, 18.345], [0.29, 10.1, 14.912], [2.783, 10.091, 17.039], [2.841, 8.644, 20.236], [4.966, 3.618, 16.296], [7.01, 3.093, 15.748], [7.93, 6.172, 16.899], [2.668, 5.086, 18.058], [1.223, 3.708, 17.237], [10.475, 6.846, 14.339], [9.662, 8.714, 13.722], [4.547, 0.204, 17.884], [4.594, 6.87, 20.799], [2.173, 1.426, 13.941], [8.172, 9.028, 19.777], [8.311, 7.907, 15.125], [3.824, 2.069, 11.336], [0.776, 5.548, 16.409], [3.289, 3.01, 13.008], [5.725, 5.404, 14.889], [1.237, 1.37, 20.874], [4.177, 5.011, 12.788], [6.416, 9.106, 17.412], [9.488, 3.905, 17.482], [9.933, 2.204, 20.213], [6.268, 7.378, 16.002]]}, "run_times": ["melt and quench of 2 cells with the learned potential PET-MAD, 64 runs (170 atoms): 4,447 to 6,312 s each on 4 vCPUs (AMD EPYC).", "r²SCAN relaxation, 128 runs (170 atoms): 335 to 3,341 s each on 16 vCPUs (AMD EPYC, Intel Xeon).", "HSE06 single point, 4 runs (170 atoms): 583 to 734 s each on 16 vCPUs (AMD EPYC)."]}